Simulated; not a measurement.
{"formula": "KBaVS4", "space_group": "P2_1/m", "property": "refractive index and optical absorption", "method": {"name": "r²SCAN+rVV10 by independent particles, moved to HSE06's gap, without excitons, local fields, phonons or spin–orbit coupling", "program": "dft", "known_error": "In our tests on 54 crystals with direct gaps over 1.2 eV, it missed the refractive index measured below the gap by 3% on average, while Abbe numbers were about a quarter too high, and absorption near the edge was often only half the measured."}, "notes": ["The onsets share the error of HSE06's gap. We have no test on such crystals, and in our tests on other compounds of early transition metals HSE06 was usually wider than the measured gap, mostly an edge of absorption, by 0.4 to 1.0 eV.", "Coordinates of k are in the reciprocal axes of the conventional cell.", "The remaining notes are on the crystal's structure and ground state.", "The gap in r²SCAN+rVV10 is typically 20 to 30% too narrow, by our tests."], "values": {"refractive_index_at_long_wavelengths": 2.31, "electronic_permittivity": 5.36, "refractive_index_at_589_nm": 2.55, "refractive_index_at_589_nm_by_polarisation": {"at 32° from c": 2.44, "at 14° from a": 2.58, "along b": 2.61}, "birefringence_at_long_wavelengths": 0.104, "birefringence_at_589_nm": 0.177, "abbe_number": null, "onset_of_direct_absorption_at_1_per_μm_eV": 2.7, "onset_above_band_gap_eV": 0.21, "onset_of_direct_absorption_at_10_per_μm_eV": 2.88, "direct_absorption_at_589_nm_per_μm": 0, "efficiency_of_an_ideal_solar_cell_0.5_μm_thick_by_direct_absorption_percent": 8.4}, "structure": {"cell": {"a": 6.746, "b": 6.68, "c": 8.927, "beta": 108.29}, "sites": [["K", "2e", 0.1874, 0.25, 0.4183], ["Ba", "2e", 0.2777, 0.25, 0.9626], ["V", "2e", 0.6862, 0.25, 0.7828], ["S", "2e", 0.8447, 0.25, 0.036], ["S", "2e", 0.9011, 0.25, 0.6508], ["S", "4f", 0.5147, 0.0037, 0.2723]], "relaxed_in": "r²SCAN+rVV10", "starting_structure": "a calculated one from the Alexandria database"}, "ground_state": {"method": "r²SCAN+rVV10", "program": "dft", "energy_above_hull_meV_per_atom": 0, "magnetic_order": "none"}, "notes_on_the_results": {"notes": ["Every transition is moved up by 0.72 eV, which makes the least direct gap 2.53 eV, as in HSE06. The band gap in HSE06 is 2.48 eV, and without phonons nothing is absorbed between the two.", "The transition across r²SCAN+rVV10's least direct gap, at a point near k = (0.22, 0, −0.04), is forbidden or nearly so: its Kane energy 2|p|²/m is under 0.01 eV. The first transition at that point whose mean Kane energy is 1 eV or more lies 2.37 eV higher.", "Some polarisation reaches 1 per μm at 2.67 eV, and at 2.87 eV all of them do, a spread of 0.20 eV. The first polarisation lies along b and the last at 50° from c, 90° apart.", "Up to 10 eV, the mean ε₂, smoothed by 0.1 eV, has peaks of 5.1 at 3.4 eV, 6.5 at 4.3 eV, 3.5 at 7.4 eV and 4.3 at 8.4 eV.", "The mean index rises by 0.2952 from 656 to 486 nm, for an Abbe number of 5.2, which doesn't count, since the crystal absorbs at or near those wavelengths.", "Sunlight (AM1.5G) offers 6.4 mA/cm² above the band gap of 2.48 eV, of which a film 500 nm thick on a mirror, with no reflection at its front, absorbs 4.2. With only the radiative loss of a perfect absorber with that gap, a film's efficiency would be 8.4%."]}, "run_times": {"this_property": ["HSE06 single point with band energies (14 atoms, 24 k-points, bands at 7 k-points): 19 s on 16 vCPUs (AMD EPYC).", "r²SCAN+rVV10 single point with independent-particle optics (14 atoms, 54 k-points, 145 bands, k·p interpolation between the k-points): 1.7 min on 4 vCPUs (AMD EPYC).", "r²SCAN+rVV10 single point with independent-particle optics (14 atoms, 54 k-points, 1 k-point for the optics, 46 empty bands): 24 s on 4 vCPUs (AMD EPYC).", "Together these used 13 vCPU-minutes."]}}